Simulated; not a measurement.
{"formula": "La2Co2Ga", "space_group": "Immm", "property": "magnetic ground state among collinear orders", "method": {"name": "r²SCAN", "program": "dft", "known_error": "On metals of V to Ni other than oxides and halides in our tests, it told rightly whether a magnet has a net moment or is an antiferromagnet in 82 of 96, made strong magnets' net moments 14% too large on average, and gave moments to 13 of 22 that have no magnetic order. Its competing phases and elements may have used any of our builds. Put on one zero, their energies agreed within 0.13 meV per atom in nine of ten, but about one magnetic run in fifty ended in another state."}, "notes": ["The moments are spins alone, and a site's is that within a sphere whose radius is about 0.4 of its atom's shortest bond.", "r²SCAN puts the magnetic metals Cr, Fe and Co too low in energy beside many of their compounds, so one that has been made can seem unstable, most of all where that element is among its competing phases.", "Plain r²SCAN's moments in the antiferromagnetic metals that we tested were about right where the measured ones are large, but 1 to 2 μB too high where those are about 2 μB or less. Plain r²SCAN also gives moments, small or large, to many metals that have no magnetic order."], "caution": "Some of these results are doubtful; see the notes after them.", "values": {"magnetic_order": "antiferromagnetic", "kind_of_order_is_decided_in_this_method": true, "net_moment_μB_per_formula_unit": 0.0, "site_moments_μB": {"Co": [1.2, -1.2]}, "list_of_orders": [{"order": "the ground state's order (spins opposed in all of the Co–Co pairs at 2.61 Å, none at 3.17 Å and all at 4.21 Å)", "energy_meV_per_magnetic_atom": -63}, {"order": "spins opposed in all of the Co–Co pairs at 2.61 Å, all at 3.17 Å and all at 4.21 Å", "energy_meV_per_magnetic_atom": -48}, {"order": "spins opposed in all of the Co–Co pairs at 2.61 Å, all at 3.17 Å and none at 4.21 Å", "energy_meV_per_magnetic_atom": -23}, {"order": "spins opposed in none of the Co–Co pairs at 2.61 Å, all at 3.17 Å and all at 4.21 Å (0.8 μB on Co)", "energy_meV_per_magnetic_atom": -11.4}, {"order": "no moments", "energy_meV_per_magnetic_atom": 0}]}, "structure": {"cell": {"a": 4.21, "b": 5.775, "c": 8.6}, "sites": [["La", "4i", 0, 0, 0.3082], ["Co", "4g", 0, 0.2259, 0], ["Ga", "2b", 0, 0.5, 0.5]], "relaxed_in": "r²SCAN", "starting_structure": "a guess, made by putting other elements into another crystal's structure, and relaxing or resizing it with learned potentials"}, "ground_state": {"method": "r²SCAN", "program": "dft", "energy_above_hull_meV_per_atom": 148}, "notes_on_the_results": {"notes": ["By their coarse meshes of k-points, the list's energies can be several meV off.", "Another structure of this formula, one from Alexandria in space group C2/c, lies 30 meV per atom below the crystal.", "Spins are opposed in all of the Co–Co pairs at 2.61 Å and in none at 3.17 Å. The spins form (110) layers 1.5 to 1.9 Å apart, two up and two down.", "This is the lowest state found from 18 collinear starts. The list's distances and energies, per Co, are from rougher runs with fewer k-points, on one structure close to the final one. With the two compared states relaxed and with the full k-points, this state lies 48 meV per Co below the state without moments.", "In its magnetic order, a distortion strains the crystal by up to 0.5% and shifts atoms by up to 0.01 Å, which is averaged out in the structure that is given."]}}